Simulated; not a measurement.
{"formula": "Ag2InAsSe4", "space_group": "P1", "property": "orbital make-up of the electronic states", "method": {"name": "r²SCAN+rVV10, with Löwdin's projections of the states", "program": "our DFT code", "known_error": "In our tests on 61 crystals, our DFT code and VASP agreed within 0.05 eV on a centre and 1 point on a share nine times in ten, but another choice of orbitals often changes a share by 10 to 60% of itself, and typically moves a centre by 0.1 eV, or by 0.3 for an early metal's d and 0.7 for a metal's p."}, "notes": ["Our DFT code projects the states on free atoms' orbitals, made orthogonal by Löwdin's method, and our own script averages over energy, so counts and shares are approximate.", "A shell's centre is the mean energy of the middle 80% of its filled states, over all its element's atoms, and its marks are the means around their 10% and 90% points. Its count includes its share of the bonds, so a formally empty shell has one too.", "Energies are from the valence-band top, and states are counted down to −12 eV, or −17 for In 5s, In 5p, As 4s, As 4p and Se 4p. A shell may have gaps between its marks, so its centre is a mean and needn't be a level. Weight in a distant band can pull a mark far out, and the centre too.", "The shares of the highest filled and the lowest empty state are means over any states that are degenerate with them. Those within 0.3 eV can differ, since a flatter band nearby can outweigh that state.", "The rest of the states lies in shells that aren't named, such as most elements' outer s, or in no orbital, as between the atoms. Most metals' empty p shells aren't projected on, so their neighbours' counts and shares take in part of that weight.", "These states are calculated without spin–orbit coupling, which would split In 5p and Se 4p.", "The remaining notes are on the crystal's structure and ground state.", "r²SCAN+rVV10 puts Cu's and Ag's filled d levels too high, so such a compound's gap is typically 0.6 to 1.1 eV too narrow, and can close."], "caution": "The crystal's structure or ground state is in some doubt; see the notes after the results.", "structure": {"cell": {"a": 4.176, "b": 6.867, "c": 6.779, "alpha": 81.27, "beta": 71.57, "gamma": 91.04}, "sites": [["Ag", "1a", 0, 0, 0], ["Ag", "1a", 0.2463, 0.7743, 0.5511], ["In", "1a", 0.5165, 0.4987, 0.0401], ["As", "1a", 0.7974, 0.2607, 0.5124], ["Se", "1a", 0.2799, 0.127, 0.2704], ["Se", "1a", 0.6077, 0.8485, 0.8089], ["Se", "1a", 0.8698, 0.5923, 0.2908], ["Se", "1a", 1.0568, 0.3693, 0.7579]], "relaxed_in": "r²SCAN+rVV10", "starting_structure": "a calculated one from the Alexandria database"}, "values": {"filled_shells": {"Ag 4d": {"electrons_per_atom": 9.8, "centre_eV": -3.78, "lower_mark_eV": -4.8, "upper_mark_eV": -2.3}, "In 5s": {"electrons_per_atom": 1.1, "centre_eV": -6.33, "lower_mark_eV": -12.3, "upper_mark_eV": -2.9}, "In 5p": {"electrons_per_atom": 1.6, "centre_eV": null, "lower_mark_eV": null, "upper_mark_eV": -1.9}, "As 4s": {"electrons_per_atom": 1.9, "centre_eV": -10.96, "lower_mark_eV": -15.3, "upper_mark_eV": -3.3}, "As 4p": {"electrons_per_atom": 2.8, "centre_eV": null, "lower_mark_eV": null, "upper_mark_eV": -1.8}, "Se 4p": {"electrons_per_atom": 4.5, "centre_eV": -3.38, "lower_mark_eV": -6.1, "upper_mark_eV": -1.0}}, "shares_within_0.3_eV_of_the_valence_band_top_percent": {"Se 4p": 68, "Ag 4d": 22, "As 4p": 3, "In 5p": 1, "In 5s": 1, "As 4s": 1, "the rest": 4}, "shares_within_0.3_eV_of_the_conduction_band_bottom_percent": {"Se 4p": 39, "In 5s": 22, "As 4p": 14, "In 5p": 5, "Ag 4d": 3, "As 4s": 2, "the rest": 14}, "shares_of_the_highest_filled_state_percent": {"Se 4p": 72, "Ag 4d": 24, "As 4p": 1, "the rest": 3}, "shares_of_the_lowest_empty_state_percent": {"Se 4p": 37, "In 5s": 18, "As 4p": 15, "In 5p": 7, "As 4s": 4, "Ag 4d": 3, "the rest": 15}}, "ground_state": {"method": "r²SCAN+rVV10", "program": "our DFT code", "energy_above_hull_meV_per_atom": 39, "magnetic_order": "none"}, "notes_on_the_results": {"notes": ["Part of In 5p lies far down, among the s bands, which pull its lower mark down to −14.3 eV, and can pull its centre too, which comes out at −6.59 eV, so neither is given as a value.", "Part of As 4p lies far down, among the s bands, which pull its lower mark down to −11.3 eV, and can pull its centre too, which comes out at −4.76 eV, so neither is given as a value.", "The remaining notes are on the crystal's structure and ground state.", "The crystal's relaxation moved far from the starting structure."]}, "run_times": {"this_property": ["Our DFT code, r²SCAN+rVV10 single point with density of states (8 atoms, 200 k-points, 1,008-point k-mesh for the density of states): 62 s on 16 vCPUs (AMD EPYC)."]}}